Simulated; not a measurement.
{"formula": "SrCaAuAl", "space_group": "Amm2", "property": "Mössbauer parameters", "of": {"nucleus": "197Au"}, "method": {"name": "r²SCAN", "program": "dft", "known_error": "Those of linear gold(I) were 11 to 38% too small, and those of square-planar gold(III) up to 1.9 mm/s off, most of all where the measured one is near zero."}, "notes": ["Spin–orbit coupling is left out, which can move the gradients at and beside Au. In our tests it moved some heavy elements' by next to nothing, and Bi's in Bi₂Se₃ by over half.", "The line was fitted to shifts from −1.47 to +2.45 mm/s, so one outside that range may be further off."], "structure": {"cell": {"a": 4.471, "b": 4.537, "c": 11.553}, "sites": [["Sr", "2a", 0, 0, 0], ["Ca", "2b", 0.5, 0, 0.2888], ["Au", "2b", 0.5, 0, 0.596], ["Al", "2a", 0, 0, 0.7079]], "relaxed_in": "r²SCAN", "starting_structure": "a calculated one from the Alexandria database"}, "values": {"sites": {"Au": {"isomer_shift_mm_per_s": null, "quadrupole_splitting_mm_per_s": 2.81, "Vzz_1e21_V_per_m2": 24.1, "asymmetry": 0.79, "Vzz_axis": "along b"}}}, "ground_state": {"method": "r²SCAN", "program": "dft", "energy_above_hull_meV_per_atom": 77, "magnetic_order": "none"}, "notes_on_the_results": {"notes": ["The parameters are for atoms at rest. Velocities are for the γ ray of 77.3 keV. The splitting has the sign of eQVzz, for the ground level's tabulated quadrupole moment Q of +547 mb (Stone, IAEA, INDC(NDS)-0833, 2021).", "At Au the isomer shift comes out as +6.02 mm/s.", "By Löwdin's projections in the DFT code, Au's d orbitals hold 9.64 electrons, and dxy + dx²−y² − (dxz + dyz)/2 − dz² is −0.04, with z along the axis of Vzz. These counts move charge from anions to cations, so they compare only between sites with like neighbours, and to about 0.03 electron. A positive imbalance makes Vzz more positive, but uneven p orbitals, which aren't counted, often outweigh it.", "The isomer shift is against a source in Pt, from the density at the nucleus by a straight line that is fitted to the measured shifts of 12 sites. It misses those by nearly a fifth of their range, so the shift isn't given as a value."]}, "run_times": {"this_property": ["r²SCAN single point with electric field gradients (4 atoms, 8,960 k-points): 4.8 min on 4 vCPUs (Intel Xeon).", "r²SCAN single point with electric field gradients on a coarser k-mesh as a check (4 atoms, 3,600 k-points): 2.7 min on 4 vCPUs (Intel Xeon).", "r²SCAN single point (4 atoms, 1,944 k-points): 48 s on 4 vCPUs (AMD EPYC).", "Together these used 33 vCPU-minutes."]}}